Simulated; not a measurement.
{"formula": "V2PdPt", "space_group": "Cmmm", "property": "Bader charges", "method": {"name": "r²SCAN, with Bader's analysis of the density", "program": "our DFT code", "known_error": "In our tests on over 100 crystals, our DFT code's and VASP's mean charges of an element differed by 0.01 e in the median, and by about 0.3 e at most, in perchlorates, where our DFT code's match a calculation with all the electrons."}, "notes": ["A Bader charge is not an oxidation state: in a salt it's usually smaller, and in an alloy it also counts how the atoms share the space.", "Our own script averages the atoms' charges, and gives any maximum of the density on a bond between two like atoms of a non-metal or metalloid to those atoms.", "Electrons between the atoms, as in an electride, count as an atom's unless the density has a maximum there.", "The values leave out spin–orbit coupling.", "The remaining notes are on the crystal's structure and ground state.", "r²SCAN can give a metal moments that are too large, or that the real one lacks, and can choose the wrong order."], "structure": {"cell": {"a": 5.425, "b": 7.725, "c": 2.713}, "sites": [["V", "4e", 0.25, 0.25, 0], ["Pd", "2c", 0.5, 0, 0.5], ["Pt", "2d", 0, 0, 0.5]], "relaxed_in": "r²SCAN", "starting_structure": "a calculated one from the Alexandria database"}, "values": {"mean_charges_e": {"V": 1.04, "Pd": -0.83, "Pt": -1.26}, "mean_basin_volumes_Å3": {"V": 10.3, "Pd": 17.0, "Pt": 19.3}}, "ground_state": {"method": "r²SCAN", "program": "our DFT code", "energy_above_hull_meV_per_atom": 60, "magnetic_order": "antiferromagnetic"}, "run_times": {"this_property": ["Our DFT code, r²SCAN single point with Bader charges (8 atoms, 1,944 k-points, spin-polarised): 52 s on 16 vCPUs (AMD EPYC)."]}}